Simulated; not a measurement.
{"formula": "RbScP2S7", "space_group": "C2", "property": "band gap", "method": {"name": "HSE06, without phonons or spin–orbit coupling, but for the values that name the coupling", "program": "dft", "known_error": "In our tests on 150 semiconductors to which it gave 1 to 4 eV, HSE06 missed the measured gap by 0.3 eV on average, and was up to about 1 eV too narrow in ionic ones."}, "notes": ["Coordinates of k are in the reciprocal axes of the conventional cell."], "structure": {"cell": {"a": 8.711, "b": 9.855, "c": 6.413, "beta": 98.2}, "sites": [["Rb", "2a", 0, 0, 0], ["Sc", "2b", 0, 0.6114, 0.5], ["P", "4c", 0.1961, 0.2593, 0.5892], ["S", "2b", 0, 0.1287, 0.5], ["S", "4c", 0.1337, 0.4229, 0.7455], ["S", "4c", 0.1673, 0.6393, 0.2055], ["S", "4c", 0.2018, 0.7867, 0.6704]], "relaxed_in": "r²SCAN+rVV10", "starting_structure": "a calculated one from the Open Quantum Materials Database"}, "values": {"band_gap_eV": 3.12, "gap_type": "direct", "valence_top_at": "Γ", "conduction_bottom_at": "Γ", "least_direct_gap_eV": 3.12, "band_gap_with_spin_orbit_eV": 3.12}, "ground_state": {"method": "r²SCAN+rVV10", "program": "dft", "energy_above_hull_meV_per_atom": 0, "band_gap_eV": 2.31, "magnetic_order": "none"}, "notes_on_the_results": {"notes": ["The conduction bands are as low at a point near k = (0.07, 0, −0.22), to within 0.01 eV.", "Spin–orbit coupling doesn't change the gap in r²SCAN on this structure, and so is taken not to change HSE06's."]}, "run_times": {"this_property": ["HSE06 single point with band energies (11 atoms, 36 k-points, bands at 6 k-points): 19 s on 16 vCPUs (AMD EPYC).", "r²SCAN single point, 2 runs (11 atoms): 7 s (36 k-points) and 21 s (150 k-points) on 4 vCPUs (AMD EPYC).", "r²SCAN single point with band energies (11 atoms, 36 k-points, bands at 100 k-points): 8 s on 16 vCPUs (AMD EPYC).", "r²SCAN single point with band energies (11 atoms, 36 k-points, bands at 6 k-points): 15 s on 4 vCPUs (Intel Xeon).", "r²SCAN+SOC single point with band energies (11 atoms, 36 k-points, with a search for the band edges over many further k-points): 30 s on 16 vCPUs (AMD EPYC).", "Together these used 18 vCPU-minutes.", "Of these, the runs added for a study of the band edges with spin–orbit coupling (methods run: r²SCAN, r²SCAN+SOC) used 13 vCPU-minutes.", "A calculation may also rest on runs that weren't added for it."]}}